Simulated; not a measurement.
{"formula": "Rh2S3", "space_group": "Pbcn", "property": "the band gap in LAK, TASK, mTASK or HLE17, semilocal stand-ins for a hybrid", "method": {"name": "a meta-GGA made for gaps, starting from the crystal as relaxed in r²SCAN", "program": "VASP 6.6.1", "settings": {"functional": "mTASK"}, "run_in": "mTASK", "in_general": "Each meta-GGA is self-consistent on the ground state's structure and magnetic order, without spin–orbit coupling. In our tests against measured gaps, mean errors for s–p semiconductors and wide-gap insulators were: TASK +0.1 and −0.5 eV, mTASK +0.4 and +0.5, LAK −0.2 and −2.4, HLE17 −0.3 and −1.7, and r²SCAN −0.6 and −2.5. All were low for oxides with empty d shells, and TASK averaged −0.7 in oxides and fluorides. VASP gives the levels, and our own scripts find the band edges. Any check in GPAW calls Libxc through a wrapper of our own for LAK and HLE17, and makes some of its PAW files afresh."}, "values": {"band_gap_in_mTASK_in_eV": 0.59, "excess_of_the_least_direct_gap_over_the_band_gap_in_mTASK_in_eV": 0}, "structure": {"cell": {"a": 8.513, "b": 6.005, "c": 6.163}, "sites": [["Rh", "8d", 0.1064, 0.2487, 0.0327], ["S", "4c", 0, 0.548, 0.25], ["S", "8d", 0.1515, 0.1092, 0.3935]], "relaxed_in": "r²SCAN", "starting_structure": "a measured one from the Crystallography Open Database"}, "notes_on_the_results": {"notes": ["Band gap in mTASK, by VASP, on the structure that r²SCAN gave: 0.59 eV, direct, at Γ.", "Band gap in r²SCAN itself, by our DFT code in the ground state: 0.46 eV, direct, at Γ."]}, "run_times": {"this_calculation": ["VASP, mTASK ground state and band-edge search (20 atoms, 72 k-points): 13 min on 16 vCPUs (AMD EPYC)."]}}